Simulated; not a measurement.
{"formula": "Cs3AuGe4", "space_group": "Pmmn", "property": "Seebeck coefficient against doping and temperature", "of": {"carriers": "electrons"}, "method": {"name": "Boltzmann equation at a constant relaxation time, on r²SCAN's bands with spin–orbit coupling", "program": "The DFT code and BoltzTraP2 26.3.1", "known_error": "In our tests on 18 doped crystals with gaps under 1 eV in r²SCAN, it missed 76 measured coefficients by 24 μV/K in the median, and nine in ten by under 100. Our checks add no k-points between the lines that a note describes, so a value can occasionally be off by several times what they show, above all where many bands cross near an edge, as in a supercell."}, "notes": ["Each mass is that of one parabolic band with as many electrons and the same conductivity or Seebeck coefficient. Those are of the electrons alone, and count the undoped crystal's own among them.", "The values without an axis are for grains of all orientations side by side.", "While one sign of carrier conducts, the coefficient depends on how the relaxation time changes with energy, and not on its length. The second set of values has scattering in proportion to the density of states, which in doped crystals missed measurements by more, nearly always falling short, and sometimes had the wrong sign.", "The highest power factor is sought among the dopings of 10¹⁷ to 10²¹ per cm³ that give the coefficient the carriers' own sign, and leave the Fermi level within 0.5 eV of the gap.", "Doping only moves the Fermi level in the static crystal's bands, which is crude at 10²¹ per cm³. Phonon drag and polarons are left out, and whether the crystal can be so doped or so heated isn't calculated.", "The remaining notes are on the crystal's structure and ground state.", "In an intermetallic compound, boride, carbide or silicide of a transition metal, the gap in r²SCAN can be too wide as well as too narrow.", "With spin–orbit coupling a gap in r²SCAN is usually too narrow, so it needn't be nearer the real one than the gap without."], "caution": "Some of these results are doubtful; see the notes after them.", "values": {"net_doping_per_cm3": [1e+18, 1e+19, 1e+20, 1e+21], "seebeck_coefficient_microvolt_per_K": {"300 K": [-514, -318, -137, -31], "600 K": [-599, -401, -209, -64], "900 K": [-355, -447, -258, -97]}, "seebeck_coefficient_with_scattering_by_density_of_states_microvolt_per_K": {"300 K": [-469, -273, -99, 10], "600 K": [-551, -354, -164, -23], "900 K": [-470, -400, -208, -51]}, "seebeck_coefficient_by_axis_microvolt_per_K": {"a": {"300 K": [-524, -328, -146, 1], "600 K": [-600, -402, -206, -23], "900 K": [-547, -436, -240, -59]}, "b": {"300 K": [-497, -300, -112, -38], "600 K": [-569, -372, -179, -71], "900 K": [-600, -427, -235, -98]}, "c": {"300 K": [-516, -319, -140, -40], "600 K": [-605, -408, -217, -75], "900 K": [-264, -454, -268, -106]}}, "conductivity_over_relaxation_time_1e18_per_ohm_m_s": {"300 K": [0.042, 0.42, 4.1, 27], "600 K": [0.038, 0.38, 3.7, 26], "900 K": [0.051, 0.34, 3.2, 25]}, "conductivity_over_relaxation_time_by_axis_1e18_per_ohm_m_s": {"a": {"300 K": [0.029, 0.29, 3.0, 17], "600 K": [0.028, 0.28, 2.7, 15], "900 K": [0.031, 0.24, 2.3, 14]}, "b": {"300 K": [0.022, 0.21, 1.9, 7.5], "600 K": [0.016, 0.16, 1.4, 7.5], "900 K": [0.015, 0.12, 1.1, 7.4]}, "c": {"300 K": [0.076, 0.75, 7.4, 56], "600 K": [0.07, 0.7, 6.8, 55], "900 K": [0.11, 0.65, 6.3, 53]}}, "undoped_seebeck_coefficient_microvolt_per_K": {"600 K": 104, "900 K": 109}, "undoped_seebeck_coefficient_with_scattering_by_density_of_states_microvolt_per_K": {"600 K": -370, "900 K": -217}, "undoped_seebeck_coefficient_by_axis_microvolt_per_K": {"a": {"600 K": -454, "900 K": -384}, "b": {"600 K": -927, "900 K": -641}, "c": {"600 K": 305, "900 K": 247}}, "undoped_conductivity_over_relaxation_time_1e18_per_ohm_m_s": {"600 K": 0.00095, "900 K": 0.04}, "undoped_conductivity_over_relaxation_time_by_axis_1e18_per_ohm_m_s": {"a": {"600 K": 0.00045, "900 K": 0.016}, "b": {"600 K": 0.00019, "900 K": 0.0068}, "c": {"600 K": 0.0022, "900 K": 0.096}}, "undoped_carriers_of_each_sign_per_cm3": {"600 K": 1.2e+16, "900 K": 5.4e+17}, "fermi_level_above_the_conduction_band_bottom_eV": {"300 K": [-0.09, -0.03, 0.05, 0.27], "600 K": [-0.24, -0.12, 0.02, 0.26], "900 K": [-0.39, -0.23, -0.04, 0.24]}, "conductivity_mass_in_electron_masses": {"300 K": [0.67, 0.67, 0.69, 1.0], "600 K": [0.74, 0.74, 0.77, 1.1], "900 K": [0.84, 0.84, 0.87, 1.1]}, "seebeck_mass_in_electron_masses": {"300 K": [1.2, 1.2, 1.2, 1.0], "600 K": [1.1, 1.1, 1.1, 1.1], "900 K": [1.1, 1.1, 1.1, 1.2]}, "highest_power_factor_over_relaxation_time_1e10_W_per_m_K2_s": {"300 K": 7.7, "600 K": 17, "900 K": 27}, "doping_at_that_power_factor_per_cm3": {"300 K": 9e+19, "600 K": 2e+20, "900 K": 4e+20}, "seebeck_coefficient_at_that_power_factor_microvolt_per_K": {"300 K": -143, "600 K": -159, "900 K": -160}, "gap_of_these_bands_eV": 0.99}, "structure": {"origin_choice": 2, "cell": {"a": 7.268, "b": 13.158, "c": 6.162}, "sites": [["Cs", "2a", 0.25, 0.25, 0.0675], ["Cs", "4e", 0.25, 0.0159, 0.6572], ["Au", "2b", 0.25, 0.75, 0.8027], ["Ge", "4e", 0.25, 0.6461, 0.1658], ["Ge", "4f", 0.5636, 0.25, 0.564]], "relaxed_in": "r²SCAN", "starting_structure": "a measured one from the Crystallography Open Database"}, "ground_state": {"method": "r²SCAN", "program": "dft", "energy_above_hull_meV_per_atom": 0, "magnetic_order": "none"}, "notes_on_the_results": {"notes": ["The undoped crystal's own electrons and holes change the coefficient by 10 μV/K or more up to 10¹⁸ per cm³ at 900 K, and the second set's often at heavier doping and lower temperature too. Those values hang on the gap, and on giving electrons and holes the same relaxation time. r²SCAN usually makes a gap too narrow. HSE06 gives these bands a gap of 1.24 eV.", "The bands have a gap of 0.99 eV, against a gap of 1.10 eV without spin–orbit coupling.", "The sums count the calculated bands' states within 1.2 eV of the band edges, with BoltzTraP2's limit on the Fermi function's argument (fd._FD_XMAX) set to 60. For the second set, our script finds the mean squared velocity at each energy in bins of 0.005 meV, on up to eight randomly shifted k-meshes.", "BoltzTraP2 interpolated the bands from 781 k-points that symmetry leaves distinct, and misses further points near the edges by about 1 meV. The crystal's lattice planes lie up to 13.2 Å apart, so each k-point near a band edge was put on a line of 16 across the zone, at right angles to those planes. As a check, the sums were repeated with lines of half as many, and with a Fourier series that is smoother from one line to the next, each time with other random shifts. That changes the given tables of Seebeck coefficients and conductivities by 1% or less, with a coefficient's size taken as at least 86 μV/K and at most 500.", "The undoped values hang on the gap, and the coefficient above all on the assumption that electrons and holes have the same relaxation time. At 600 and 900 K the two sets disagree even in its sign, so the bands alone don't settle it. At 600 K they hold only for a perfect crystal, since a real one's defects can outnumber so few carriers. At 300 K so few carriers cross the gap that they aren't given."]}, "run_times": {"this_property": ["r²SCAN+SOC single point with band energies, 5 runs (16 atoms, 18 k-points): from 19 s (bands at 14 k-points) to 3.0 min (bands at 95 k-points) on 16 vCPUs, summing to 7.6 min.", "r²SCAN+SOC single point with band energies, 3 runs (16 atoms, 18 k-points): from 4.5 min (bands at 166 k-points) to 5.2 min (bands at 167 k-points) on 16 vCPUs (Intel Xeon), summing to 15 min.", "BoltzTraP2, band interpolation and Boltzmann transport, 3 runs (16 atoms, 14 bands): from 16 s (781 irreducible k-points) to 17 s (422 irreducible k-points) on 4 vCPUs (AMD EPYC), summing to 50 s.", "Together these used 6.0 vCPU-hours."]}}